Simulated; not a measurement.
{"formula": "CsNdCdTe3", "space_group": "Cmcm", "property": "band gap", "method": {"name": "HSE06, without phonons or spin–orbit coupling, but for the values that name the coupling", "program": "our DFT code", "known_error": "In our tests on six semiconductors with 4f electrons in the core, HSE06's gap was narrower than the measured one, mostly an edge of absorption, by 0.35 eV on average and by up to 0.6."}, "notes": ["Real 4f levels can lie within the gap, and absorb light below it.", "Coordinates of k are in the reciprocal axes of the conventional cell.", "The remaining notes are on the crystal's structure and ground state.", "Nd is calculated as trivalent, with its 4f electrons held in the core, so their moment and levels are left out. Its PAW file is pslibrary's, regenerated with an added f projector that was set by agreement with VASP.", "The ground state's values with spin–orbit coupling are our DFT code's without it, plus the changes that VASP finds in r²SCAN, since our DFT code can't add it with our PAW files that hold 4f electrons in the core."], "caution": "The crystal's structure or ground state is in some doubt; see the notes after the results.", "structure": {"cell": {"a": 4.584, "b": 16.707, "c": 12.011}, "sites": [["Cs", "4c", 0, 0.2526, 0.25], ["Nd", "4a", 0, 0, 0], ["Cd", "4c", 0, 0.5399, 0.25], ["Te", "4c", 0, 0.9349, 0.25], ["Te", "8f", 0, 0.372, 0.5514]], "relaxed_in": "r²SCAN+rVV10", "starting_structure": "a measured one from the Crystallography Open Database"}, "values": {"band_gap_eV": 2.14, "gap_type": "indirect", "valence_top_at": "Γ", "conduction_bottom_at": "zone-boundary point k = (0, 1, 0)", "least_direct_gap_eV": 2.22, "least_direct_gap_at": "Γ", "band_gap_with_spin_orbit_eV": 1.9, "least_direct_gap_with_spin_orbit_eV": 1.98}, "ground_state": {"method": "r²SCAN+rVV10", "program": "our DFT code", "energy_above_hull_meV_per_atom": 0, "band_gap_eV": 1.76, "band_gap_with_spin_orbit_eV": 1.52, "magnetic_order_without_4f_moments": "none"}, "repeats": [{"of": "relaxation and ground state", "report": ["VASP relaxed CsNdCdTe₃ again in r²SCAN+rVV10, from our DFT code's structure but with its own starting spins, with VASP's own PAW files and energies of the elements. Our DFT code's values are in brackets.", "It has space group Cmcm, with a = 4.590 Å (4.584 Å), b = 16.714 Å (16.707 Å), c = 12.031 Å (12.011 Å), and no atom shifted by more than 0.004 Å within the cell.", "Formation energy: −1.318 eV per atom (−1.319).", "Volume: 38.46 Å³ per atom (38.33).", "Gap in HSE06: 2.09 eV (2.14).", "Gap in r²SCAN+rVV10: 1.77 eV (1.76).", "For the gap, VASP ran HSE06 on a coarse k-mesh. Its gap is corrected by the change in our DFT code's from that mesh to the ground state's, which is under 0.01 eV.", "VASP holds the 4f electrons of Nd in the core too. The f projector that our DFT code uses there was set by agreement with VASP, so this repeat isn't wholly independent."], "run_times": {"this_calculation": ["The learned potential PET-OMat, finite-difference Hessian to precondition DFT's relaxation, 2 runs (12 atoms): 8 to 13 s each on 4 vCPUs (Intel Xeon).", "Our DFT code, HSE06 single point with band energies (12 atoms, 5 k-points, bands at 2 k-points): 39 s on 16 vCPUs (AMD EPYC)."]}}], "notes_on_the_results": {"notes": ["The gap with spin–orbit coupling is HSE06's, less the 0.24 eV that the coupling takes from the gap in VASP's r²SCAN on this structure. That is only an estimate, and may be too wide, since VASP's band edges weren't searched for. The least direct gap with it is estimated in the same way. The coupling can't be added in our DFT code, since our PAW files with 4f electrons in the core are only scalar-relativistic.", "The remaining notes are on the crystal's structure and ground state.", "The ground state's band edges weren't searched for again with spin–orbit coupling, so its gap with that may be too wide."]}, "run_times": {"this_property": ["Our DFT code, HSE06 single point with band energies (12 atoms, 24 k-points, bands at 3 k-points): 3.8 min on 16 vCPUs (AMD EPYC)."]}}